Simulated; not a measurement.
{"formula": "SrCuMgF6", "space_group": "C2/c", "property": "Bader charges", "method": {"name": "r²SCAN+U (U = 3 eV on Cu), with Bader's analysis of the density", "program": "our DFT code", "known_error": "In our tests on over 100 crystals, our DFT code's and VASP's mean charges of an element differed by 0.01 e in the median, and by about 0.3 e at most, in perchlorates, where our DFT code's match a calculation with all the electrons."}, "notes": ["A Bader charge is not an oxidation state: in a salt it's usually smaller, and in an alloy it also counts how the atoms share the space.", "Our own script averages the atoms' charges, and gives any maximum of the density on a bond between two like atoms of a non-metal or metalloid to those atoms.", "The remaining notes are on the crystal's structure and ground state.", "In our tests on five chlorides and bromides, the gap in r²SCAN with a U was up to 1.5 eV too narrow. We have tested no fluoride, whose gap may be several eV too narrow.", "r²SCAN+U can choose the wrong magnetic order, or give one to a crystal that really has none.", "With a U, an order of the d orbitals can distort a crystal far more than it really does."], "caution": "The crystal's structure or ground state is in some doubt; see the notes after the results.", "values": {"mean_charges_e": {"Sr": 1.76, "Cu": 1.45, "Mg": 1.79, "F": -0.83}, "mean_basin_volumes_Å3": {"Sr": 17.6, "Cu": 8.8, "Mg": 4.4, "F": 15.6}}, "structure": {"cell": {"a": 5.166, "b": 9.246, "c": 10.43, "beta": 91.26}, "sites": [["Sr", "4a", 0, 0, 0], ["Cu", "4e", 0, 0.334, 0.25], ["Mg", "4e", 0, 0.6658, 0.25], ["F", "8f", 0.1371, 0.4908, 0.6436], ["F", "8f", 0.1879, 0.1799, 0.6502], ["F", "8f", 0.1897, 0.184, 0.1389]], "relaxed_in": "r²SCAN+U (U = 3 eV on Cu)", "starting_structure": "a calculated one from the Alexandria database"}, "ground_state": {"method": "r²SCAN+U", "program": "our DFT code", "energy_above_hull_meV_per_atom": 39, "magnetic_order": "ferromagnetic", "kind_of_order_is_decided_in_this_method": false}, "notes_on_the_results": {"notes": ["The remaining notes are on the crystal's structure and ground state.", "The crystal's relaxation began in space group P-31c with 18 atoms in the primitive cell, and didn't keep that symmetry.", "The magnetic order is undecided, since the lowest states are too close to rank with confidence.", "The gap depends on the order: in r²SCAN+U and on the same k-points, another state, with opposed spins and no net moment, has a gap that is 0.06 eV wider."]}, "run_times": {"this_property": ["Our DFT code, r²SCAN+U single point with Bader charges (18 atoms, 144 k-points, spin-polarised): 33 s on 16 vCPUs (AMD EPYC)."]}}